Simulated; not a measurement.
{"formula": "Zr4ZnSi", "space_group": "P4/mcc", "property": "optical response and colour of a metal", "method": {"name": "r²SCAN", "program": "dft", "known_error": "In our tests on 21 metals, its reflectance near 633 nm missed the measured one by 4 percentage points in the median, but by 19 to 28 in copper, TiN and AuAl₂, and in an earlier test by 38 in VN."}, "notes": ["The spectrum is that of independent particles, without local fields or spin–orbit coupling. The free electrons' damping isn't calculated, but taken as 0.1 eV. The transitions between bands are smeared by 0.1 eV, and their lifetimes, which would smooth peaks and dips, are left out.", "A reflectance is a flat surface's at normal incidence, and the colour is that of its mirror reflection in daylight. They and ε are means over polarisations. The film is free-standing and has that mean ε, and the sunlight is AM1.5G. The sphere is far smaller than the wavelength, and a value for a range is a mean over photon energy.", "The lowest plasmon is taken as the first energy at which ε₁ rises through zero with an ε₂ under 2, or under 5 if that zero is sharp. The strongest peak of energy loss can lie far higher. Over 8 eV ε₁ often grazes zero, so the plasmon can be many eV wide, and another zero could have counted. Its energy hasn't been tested against measurement."], "values": {"unscreened_plasma_energy_of_free_electrons_eV": 3.28, "least_unscreened_plasma_energy_over_polarisations_eV": 2.89, "polarisation_of_plasmon_and_onset": "along c", "lowest_plasmon_eV": 16.58, "interband_onset_eV": null, "reflectance_percent": {"450 nm": 49, "550 nm": 54, "633 nm": 57, "650 nm": 58}, "permittivity_at_633_nm": {"ε1": -2.6, "ε2": 19}, "interband_ε2": {"0.5 eV": 70, "0.75 eV": 45, "1 eV": 38, "1.25 eV": 29, "1.5 eV": 26, "2 eV": 19, "3 eV": 13, "5 eV": 8.1}, "plasmonic_quality_−ε1/ε2_at_633_nm": 0.13, "colour_CIELAB": {"L*": 79, "a*": 1, "b*": 5, "C*": 5}, "sunlight_absorbed_by_an_opaque_piece_percent": 41, "daylight_through_a_10_nm_film_percent": 25, "width_of_hyperbolic_range_eV": 0.0, "absorption_of_a_small_sphere_in_water_um2_per_um3": {"400 to 700 nm": 17, "700 to 1350 nm": 5.0}, "mean_interband_ε2_from_800_to_2500_nm": 39}, "structure": {"cell": {"a": 6.696, "c": 5.284}, "sites": [["Zr", "8m", 0.1583, 0.3504, 0], ["Zn", "2a", 0, 0, 0.25], ["Si", "2c", 0.5, 0.5, 0.25]], "relaxed_in": "r²SCAN", "starting_structure": "a calculated one from the Alexandria database"}, "ground_state": {"method": "r²SCAN", "program": "dft", "energy_above_hull_meV_per_atom": 23, "magnetic_order": "none"}, "notes_on_the_results": {"notes": ["The free electrons' plasma energy is 3.28 eV (2.9 across c and 4.0 along c). The plasmon is given for light polarised along c, where the crystal conducts best. That polarisation's ε₁ first rises through zero at 4.31 eV, but with an ε₂ of 7.4 that is too damped to count as a plasmon. The lowest zero that is sharp, or has little loss, is the plasmon at 16.58 eV.", "For light polarised along c, the ε₂ of the transitions between bands is already over 1 at 0.3 eV, the lowest energy that is looked at, so no onset is given. A clear window, in which it stays under 1 just above the plasmon, is looked for only where the plasmon lies under 5 eV.", "At 633 nm, by axis, ε is 0.96 + 21i across c and −9.8 + 17i along c. Depending on the polarisation, it reflects 54% across c and 65% along c, a contrast of 11 points.", "The absorption of a small sphere of it in water has no strong, clear peak between 0.5 and 5 eV, but rises to 53 μm² per μm³ by 5 eV. The sphere's plasmon needs ε₁ near −3.5 and a small ε₂.", "From 1.16 eV to 2.22 eV, ε₁ is negative for one polarisation and positive for another, and that is the widest of several such stretches. But to count as hyperbolic it has to be larger in size than ε₂ in both, and no such range is 0.05 eV wide. Within that stretch it comes nearest at 1.76 eV, where ε is 2.1 + 22i across c and −14 + 20i along c."]}, "run_times": {"this_property": ["r²SCAN single point with independent-particle optics (12 atoms, 250 k-points, 175 bands, k·p interpolation between the k-points): 1.9 min on 4 vCPUs (AMD EPYC)."]}}